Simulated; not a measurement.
{"formula": "Y6SeO12", "space_group": "R-3", "property": "point defect", "of": {"defect": "Cl on O's site", "site": ["O", "18f", 0.0436, 0.1772, 0.8925]}, "method": {"name": "HSE06 supercell at one k-point, with the atoms held where r²SCAN left them after a search in PBEsol, and corrected for its size", "program": "VASP 6.6.1, with our DFT code for the band gap and the permittivities, and pydefect 0.10.1 for the correction"}, "notes": ["Charges from +1 to −1 were calculated, in a supercell of 76 atoms whose images lie 9.7 Å apart. There, at one mean-value k-point, away from Γ, VASP relaxed eleven defect structures with PBEsol, and then, with r²SCAN, the best at each charge that the defect held. A relaxation stops, often at its first step in the second functional, once it is predicted to gain under 4 meV more in the first or 8 meV in the second, and that gain is counted. One that runs out of steps may have up to 50 meV left. The size correction (after Kumagai and Oba) uses a static permittivity of 14.3 to 15.6 by axis. Of two sites it is on the one that is lowest at a charge of +1, by 0.85 eV in PBEsol. Its other charges were started only there, and on another site its levels may differ.", "Only the nearest neighbours are listed, so longer bonds may be left out.", "The remaining notes are on the crystal's structure and ground state.", "The gap in r²SCAN is typically 20 to 30% too narrow, by our tests."], "caution": "Some of these results are doubtful; see the notes after them.", "structure": {"cell": {"a": 9.664, "c": 9.29}, "sites": [["Y", "18f", 0.045, 0.2554, 0.6456], ["Se", "3a", 0, 0, 0], ["O", "18f", 0.0337, 0.2266, 0.4033], ["O", "18f", 0.0436, 0.1772, 0.8925]], "relaxed_in": "r²SCAN", "starting_structure": "a guess, made by putting other elements into another crystal's structure, and relaxing or resizing it with learned potentials"}, "values": {"host_band_gap_eV": 3.92, "stable_charges": [1, -1], "transition_levels": [{"charges": "+1/-1", "above_valence_band_eV": 2.23, "below_conduction_band_eV": 1.69}]}, "ground_state": {"method": "r²SCAN", "program": "our DFT code", "energy_above_hull_meV_per_atom": 8, "magnetic_order": "none"}, "notes_on_the_results": {"notes": ["VASP then ran HSE06 on three of the defect's structures and on the perfect cell, with the atoms held. Those are the states that were stable in r²SCAN or might become so, and the hybrid hasn't tested any other charge. The valence-band top is the perfect cell's highest level, moved by r²SCAN's step from its k-point to the true top, and the gap of 3.9 eV is HSE06's by our DFT code.", "As the Fermi level rises through the gap, the defect's charge goes from +1 to −1. (+1/−1) lies 2.23 eV above the valence-band top and 1.69 eV below the conduction-band bottom. It takes more than one electron at once (negative U), and there the charge 0 lies 0.38 eV higher.", "Counting from the valence-band top, the study from r²SCAN's energies, in the same gap, has (+1/−1) at 2.19 eV.", "At a charge of +1, it has 1 Se at 2.38 Å, 3 Y at 2.56 to 2.76 Å and 5 O at 2.74 to 2.89 Å, where O had 1 Se at 1.84 Å, 3 Y at 2.41 to 2.61 Å and 5 O at 2.53 to 2.97 Å. At a charge of −1, it has 1 Se at 2.50 Å, 3 Y at 2.51 to 2.73 Å and 6 O at 2.79 to 3.05 Å, where O had 1 Se at 1.84 Å, 3 Y at 2.41 to 2.61 Å and 5 O at 2.53 to 2.97 Å, and lies 0.3 Å off the site.", "At a charge of −1, HSE06 leaves a force of 0.8 eV/Å, net of any in the perfect cell, on an atom, so that state might gain up to some tenths of an eV by relaxing.", "HSE06 often makes so wide a gap too narrow, by a few tenths of an eV or, in the widest, by over 2 eV, so levels may lie further from one edge or both than is given, and one just inside the true gap may be missed."], "on_the_method": {"known_error": "Twenty donors' levels were 0.13 eV from measured ones on average, but the eight deeper than 0.1 eV were 0.3 off and the worst 1.2."}}, "run_times": {"this_property": ["Our DFT code, r²SCAN single point (19 atoms, 54 k-points): 7 s on 4 vCPUs (Intel Xeon).", "Our DFT code, HSE06 single point with band energies (19 atoms, 54 k-points, bands at 1 k-point): 68 s on 16 vCPUs (Intel Xeon).", "Our DFT code, r²SCAN single point with band energies (19 atoms, 100 k-points, bands at 4 k-points): 12 s on 4 vCPUs (Intel Xeon).", "Our DFT code, r²SCAN DFPT Γ-point phonons, permittivity and Born charges with their ground state (19 atoms, 81 k-points, further k-points of its own for the field's response): 54 s on 16 vCPUs (AMD EPYC).", "pydefect, finite-size charge corrections, 12 runs: 3 to 4 s each on 4 vCPUs, summing to 39 s.", "Its runs, timed or not, include those on the perfect crystal, and the semilocal search for the defect's structures."]}}